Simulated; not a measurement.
{"step": "SiClI3* → SiI3* + Cl*", "face": "δ-Ni₂Si(100)", "about": "Part of a network of reactions for the thermal atomic layer deposition of Ni2Si on itself. The slab was cut from the crystal at rev-vdW-DF2's lattice (a = 5.016, b = 3.715, c = 7.040 Å), and is 6.9 Å thick, with its lowest 44% of atoms held and Ni outermost. In rev-vdW-DF2 it had the lowest surface energy, by only 1 to 3%, of 57 endings of 9 low-index faces that aren't polar, each in its smallest cell, at chemical potentials midway between those of the film's equilibria with its two neighbouring solids. In rev-vdW-DF2's tests of this slab with Cl, CO and an adatom, a finer k-mesh than the energies' moved an energy of adsorption by up to 0.007 eV (0.5%), a wider cell (where the site was the same) by 0.009 eV (0.7%), and more held layers by 0.07 eV (5.0%), where the percentages are of those energies' mean size. The film is taken to be this form of the crystal, though it may grow in another, or be amorphous.", "method": "Plane-wave PAW DFT in our DFT code. rev-vdW-DF2 made the structures and vibrations, from starts that learned potentials proposed, and r²SCAN+rVV10, optB88-vdW and RPBE are single points on those structures. optB88-vdW is close kin to rev-vdW-DF2, so their agreement shows little, and RPBE has no dispersion, so it binds large fragments too weakly. A star marks what is adsorbed. Each fragment is alone in its cell on a clean face, where a film that grows is crowded and rough. Energies are electronic, with no zero-point energy unless they say so. The slab is Ni48Si24, with its lowest 32 atoms held, in a cell of 1.05 nm² by 25 Å, with a dipole correction. Its k-mesh is 2×2 shifted for structures and 3×3 for energies, which are extrapolated from a Gaussian smearing of 0.2 eV. Each energy had a search for lower electronic states. rev-vdW-DF2's also tested for a magnet, and the other methods have spin only where it found one. Wavenumbers are with the slab held still, so by the reduced mass the stretch of a bond to one of its atoms is too low, by up to about half where that atom is much the lighter. Reactants and products are each at their lowest found, and apart, from runs that aren't among those timed here. For a metal complex that any cycle doses, a whole silane, H2, O2, O3 and N2O, that is only among the forms in which it lands from the gas. Free molecules and solids were relaxed in rev-vdW-DF2 too, in cells and meshes of their own, and each method has one cutoff for them and the slab. Atoms count as bonded within 1.22 times the sum of their covalent radii plus 0.1 Å, and hollows of different stacking aren't told apart.", "search": "The learned potential PET-MAD began 36 scans and 80 guesses with the bonds half made, and refined the lowest. Another learned potential climbed from 32 copies of the lowest tops. DFT tried 2 of the lowest paths, and a lower one may exist. Moves between sites and conformers are taken to be faster than the step. One calculator jumped between all these structures, which is the likely cause of any warning on its trajectory's energy.", "known_errors": ["Against 15 barriers of small molecules on Ru, Rh, Ir and NiAl, derived from measurements (three are those of functionals that match molecular beams, one of them RPBE), the mean absolute error was 0.41 eV (46% of the mean size) in rev-vdW-DF2, 0.50 (55%) in r²SCAN+rVV10, 0.35 (39%) in optB88-vdW and 0.16 (18%) in RPBE. On average rev-vdW-DF2 put the 7 from the gas 0.56 eV (77%) too low, the 5 splittings on the surface 0.29 eV (31%) too low and the 3 recombinations 0.28 eV (22%) too high. In rev-vdW-DF2, 29 differences between them of over 0.2 eV (0.87 on average) were 58% off, and 86% had the right sign. So rev-vdW-DF2 missed our pass mark (0.2 eV and 25%, with differences under 50% off and 85% right in sign). RPBE met it. Trends between faces are barely tested. No measured case had a halogen, a precursor or a large ligand, or was on Mo or a silicide.", "A random 162 steps were searched again on PET-MAD alone, about three times as hard and from another seed. In rev-vdW-DF2 its top was over 0.1 eV lower (about 14% of a typical barrier) in 24, and that much higher in 11. Only 10 of the lower ones were converged saddles that lead to the products, and those were at most 0.5 eV lower.", "As a test of the program alone, VASP made r²SCAN+rVV10 single points on the same structures for 1099 steps of smaller fragments without spin. Its barriers differed from our DFT code's by a mean 0.004 eV (0.6% of their mean size), and by at most 0.03."], "outcome": "The top is a saddle that was converged on DFT's forces, with a negative curvature along its mode. DFT relaxations from its two sides gave the structures before and after it. Those could stop at 0.05 eV/Å, so either may be a shelf and no true minimum. It's the highest point of a path of several stages, not all of which DFT followed. The reactants are still whole on both sides of this saddle, so it only changes how they're bound. A further search went on from there towards the products, and its top lies 0.25 eV lower in rev-vdW-DF2, though that is no converged saddle.", "top_above_the_reactants_eV": {"rev-vdW-DF2": 0.12, "r²SCAN+rVV10": 0.12, "optB88-vdW": 0.12, "RPBE": 0.11, "range": "0.01 eV, 9% of their mean size (0.00 eV without RPBE)"}, "top_above_the_free_molecule_eV": {"rev-vdW-DF2": -1.78, "r²SCAN+rVV10": -1.95, "optB88-vdW": -1.81, "RPBE": -0.44, "range": "1.51 eV, 101% of their mean size (0.17 eV without RPBE)", "signs": "agree"}, "reaction_energy_eV": {"rev-vdW-DF2": -1.47, "r²SCAN+rVV10": -1.6, "optB88-vdW": -1.32, "RPBE": -1.27, "range": "0.33 eV, 23% of their mean size (0.28 eV without RPBE)", "signs": "agree"}, "rates": {"about": "By transition-state theory, at kT/h over the highest in free energy of the top and the two sides, with no tunnelling, diffusion or count of equivalent paths. Where two fragments meet, a constant is per site, and is to be multiplied by both coverages. The adsorbate's atoms vibrate harmonically on a rigid slab, with imaginary modes and those under 50 cm⁻¹ raised to that, which understates the entropy of what is loosely bound.", "°C": [200, 300, 400], "forward": {"rev-vdW-DF2_zero_point_change_to_the_top_eV": 0.0, "rev-vdW-DF2_prefactor_over_the_top_at_300_°C_per_s": "1.5e+12", "log10_rate_constant_per_s": {"rev-vdW-DF2": [11.0, 11.2, 11.3], "r²SCAN+rVV10": [11.0, 11.2, 11.3], "optB88-vdW": [10.9, 11.2, 11.3], "RPBE": [11.1, 11.3, 11.4], "range": [0.2, 0.1, 0.1], "range_without_RPBE": [0.1, 0.0, 0.0]}}, "backward": {"rev-vdW-DF2_zero_point_change_to_the_top_eV": 0.01, "rev-vdW-DF2_prefactor_over_the_top_at_300_°C_per_s": "2.0e+12", "log10_rate_constant_per_s": {"rev-vdW-DF2": [-4.7, -1.7, 0.3], "r²SCAN+rVV10": [-6.0, -2.9, -0.6], "optB88-vdW": [-3.1, -0.5, 1.4], "RPBE": [-2.5, 0.1, 1.9], "range": [3.5, 3.0, 2.5], "range_without_RPBE": [2.9, 2.4, 2.0]}}, "from_the_gas": {"about": "Of an ideal gas that is trapped at every collision, and then either leaves or takes this step, on 15 sites a nm².", "collisions_per_site_and_s_at_10_Pa": [3800.0, 3500.0, 3200.0], "log10_chance_per_collision": {"rev-vdW-DF2": [0.0, 0.0, 0.0], "r²SCAN+rVV10": [0.0, 0.0, 0.0], "optB88-vdW": [0.0, 0.0, 0.0], "RPBE": [-1.3, -1.9, -2.3], "range": [1.3, 1.9, 2.3], "range_without_RPBE": [0.0, 0.0, 0.0]}}}, "in_rev-vdW-DF2": {"apart": {"SiClI3*": "I to 1 Ni (×2)", "Cl*": "Cl to 2 Ni", "SiI3*": "I to 1 Ni; Si to 2 Ni; I to 2 Ni"}, "along_the_path": {"before": {"eV_against_the_top_on_the_structures_mesh": -0.02, "parting_Cl1–Si2_Å": 2.06, "bonded": "I to 1 Ni (×2)"}, "top": {"eV_against_the_top_on_the_structures_mesh": 0.0, "parting_Cl1–Si2_Å": 2.06, "bonded": "I to 1 Ni (×2)"}, "after": {"eV_against_the_top_on_the_structures_mesh": -0.09, "parting_Cl1–Si2_Å": 2.08, "bonded": "I to 1 Ni (×3)"}}, "at_the_top": {"bonds_to_the_slab_Å": {"I3–Ni(s)": [2.52], "I4–Ni(s)": [2.52]}, "own_bonds_Å": {"Cl1–Si2": 2.06, "Si2–I3": 2.52, "Si2–I4": 2.54, "Si2–I5": 2.48}, "bader_charge_e": 0.07, "bader_charges_e": {"Cl1": -0.71, "Si2": 1.6, "I3": -0.25, "I4": -0.24, "I5": -0.32}, "work_function_eV": {"clean": 4.95, "with_it": 4.43}, "d_band_centre_of_the_bonded_atoms_when_clean_eV": -1.33, "largest_move_of_a_slab_atom_Å": 0.15, "wavenumbers_cm-1": "8i 22 23 29 58 62 82 85 100 109 114 153 332 351 522", "structure_Å": "Cl1 0.00 0.00 5.42; Si2 -0.01 -0.04 3.36; I3 0.25 -2.41 2.54; I4 -2.29 0.77 2.58; I5 1.85 1.27 2.39; Ni(s) 0.30 -2.01 0.06; Ni(s) -2.35 0.56 0.07"}}, "notes": ["SiClI3* is taken as it lands from the gas, with no full bond from its Si to the slab. A form with one may be much lower, and may be the one in which it lands on another face."], "run_times": ["a search for a fragment's poses with the learned potential PET-MAD (77 atoms): 836 s on 16 vCPUs (Intel Xeon).", "a search for a step's saddles with the learned potential PET-MAD, 2 runs (77 atoms): 2,483 to 4,248 s each on 16 vCPUs (AMD EPYC, Intel Xeon).", "rev-vdW-DF2 search for a saddle and its ends in our DFT code, with the learned potential PET-MAD choosing the steps, 2 runs (77 atoms): 716 to 12,877 s each on 16 vCPUs (AMD EPYC, Intel Xeon).", "rev-vdW-DF2 relaxation of a slab in our DFT code (72 atoms): 23 s on 16 vCPUs (AMD EPYC).", "rev-vdW-DF2 single point on a slab in our DFT code, with a search for lower electronic states, 3 runs (72 to 77 atoms): 17 to 241 s each on 16 vCPUs (AMD EPYC).", "r²SCAN+rVV10 single point on a slab in our DFT code, with a search for lower electronic states, 2 runs (72 to 77 atoms): 100 to 143 s each on 16 vCPUs (AMD EPYC).", "optB88-vdW single point on a slab in our DFT code, with a search for lower electronic states, 2 runs (72 to 77 atoms): 37 to 51 s each on 16 vCPUs (AMD EPYC).", "RPBE single point on a slab in our DFT code, with a search for lower electronic states, 2 runs (72 to 77 atoms): 30 to 78 s each on 16 vCPUs (AMD EPYC).", "searches for saddles and their ends with a learned potential, and not DFT (77 atoms): 31 s on one shared H100.", "rev-vdW-DF2 force constants of an adsorbate by finite differences in our DFT code (77 atoms): 327 s on 16 vCPUs (AMD EPYC)."]}